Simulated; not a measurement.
{"formula": "K7(P6O18)(NO3)·H2O", "space_group": "P1", "property": "orbital make-up of the electronic states", "method": {"name": "r²SCAN, with Löwdin's projections of the states", "program": "our DFT code", "known_error": "In our tests on 61 crystals, our DFT code and VASP agreed within 0.05 eV on a centre and 1 point on a share nine times in ten, but another choice of orbitals often changes a share by 10 to 60% of itself, and typically moves a centre by 0.1 eV, or by 0.3 for an early metal's d and 0.7 for a metal's p."}, "notes": ["Our DFT code projects the states on free atoms' orbitals, made orthogonal by Löwdin's method, and our own script averages over energy, so counts and shares are approximate.", "A shell's centre is the mean energy of the middle 80% of its filled states, over all its element's atoms, and its marks are the means around their 10% and 90% points. Its count includes its share of the bonds, so a formally empty shell has one too.", "What a shell has below the lowest energy that is counted, as in the 2s bands of N, O and F, is left out, so its count can be short.", "Energies are from the valence-band top, and states are counted down to −12 eV, or −17 for K 3p. A shell may have gaps between its marks, so its centre is a mean and needn't be a level. Weight in a distant band can pull a mark far out, and the centre too.", "The shares of the highest filled and the lowest empty state are means over any states that are degenerate with them. Those within 0.3 eV can differ, since a flatter band nearby can outweigh that state.", "The rest of the states lies in shells that aren't named, such as most elements' outer s, or in no orbital, as between the atoms. Most metals' empty p shells aren't projected on, so their neighbours' counts and shares take in part of that weight.", "The remaining notes are on the crystal's structure and ground state.", "The gap in r²SCAN is typically 20 to 30% too narrow, by our tests."], "values": {"filled_shells": {"K 3p": {"electrons_per_atom": 6.0, "centre_eV": -10.93, "lower_mark_eV": -11.1, "upper_mark_eV": -10.7}, "P 3p": {"electrons_per_atom": 1.2, "centre_eV": -5.47, "lower_mark_eV": -9.8, "upper_mark_eV": -1.9}, "N 2p": {"electrons_per_atom": 1.8, "centre_eV": -7.59, "lower_mark_eV": -7.8, "upper_mark_eV": -7.0}, "H 1s": {"electrons_per_atom": 0.4, "centre_eV": -6.54, "lower_mark_eV": -8.3, "upper_mark_eV": -3.4}, "O 2p": {"electrons_per_atom": 5.0, "centre_eV": -2.75, "lower_mark_eV": -7.3, "upper_mark_eV": -0.6}}, "shares_within_0.3_eV_of_the_valence_band_top_percent": {"O 2p": 99, "the rest": 1}, "shares_within_0.3_eV_of_the_conduction_band_bottom_percent": {"O 2p": 56, "N 2p": 38, "the rest": 6}, "shares_of_the_highest_filled_state_percent": {"O 2p": 99, "the rest": 1}, "shares_of_the_lowest_empty_state_percent": {"O 2p": 55, "N 2p": 38, "the rest": 7}}, "structure": {"cell": {"a": 6.528, "b": 9.693, "c": 9.736, "alpha": 75.78, "beta": 73.18, "gamma": 73.64}, "sites": [["K", "1a", 0, 0, 0], ["K", "1a", 0.0392, 0.605, 0.3833], ["K", "1a", 0.5325, 0.2915, 0.2764], ["K", "1a", 0.5677, 0.9016, 0.6722], ["K", "1a", 0.6001, 0.7415, 0.1142], ["K", "1a", 0.7806, 0.4559, 0.8372], ["K", "1a", 0.9422, 0.1798, 0.5723], ["P", "1a", 0.1019, 0.3104, 0.1317], ["P", "1a", 0.1059, 0.754, 0.744], ["P", "1a", 0.2102, 0.5918, 0.0165], ["P", "1a", 0.349, 0.3139, 0.651], ["P", "1a", 0.4636, 0.1523, 0.9228], ["P", "1a", 0.4681, 0.5939, 0.5358], ["N", "1a", 0.1107, 0.9456, 0.3624], ["H", "1a", 0.5111, 0.9724, 0.2898], ["H", "1a", 0.7475, 0.9447, 0.3117], ["O", "1a", 0.0385, 0.7038, 0.0924], ["O", "1a", 0.0936, 0.3362, 0.2779], ["O", "1a", 0.0982, 0.4627, 0.0163], ["O", "1a", 0.1258, 0.9073, 0.723], ["O", "1a", 0.134, 0.3806, 0.6115], ["O", "1a", 0.1745, 0.8724, 0.2633], ["O", "1a", 0.2235, 0.6891, 0.5945], ["O", "1a", 0.2382, 1.0031, 0.3915], ["O", "1a", 0.2734, 0.6533, 0.8442], ["O", "1a", 0.2939, 0.2504, 0.8229], ["O", "1a", 0.3473, 0.2165, 0.0721], ["O", "1a", 0.4222, 0.5304, 0.0616], ["O", "1a", 0.4473, 0.998, 0.9448], ["O", "1a", 0.4712, 0.439, 0.648], ["O", "1a", 0.4774, 0.5711, 0.3882], ["O", "1a", 0.5105, 0.2001, 0.5711], ["O", "1a", 0.6358, 0.6553, 0.5612], ["O", "1a", 0.6656, 0.9614, 0.2379], ["O", "1a", 0.6817, 0.1904, 0.8639], ["O", "1a", 0.8861, 0.7182, 0.8002], ["O", "1a", 0.9134, 0.9631, 0.435], ["O", "1a", 0.9356, 0.2458, 0.1094]], "relaxed_in": "r²SCAN", "starting_structure": "a measured one from the Crystallography Open Database"}, "ground_state": {"method": "r²SCAN", "program": "our DFT code", "energy_above_hull_meV_per_atom": 12, "magnetic_order": "none"}, "notes_on_the_results": {"notes": ["The highest energy at which K 3p holds most of the states is −10.57 eV, and the next band begins 0.25 eV above that."]}, "run_times": {"this_property": ["Our DFT code, r²SCAN single point with density of states (38 atoms, 36 k-points, 324-point k-mesh for the density of states): 3.6 min on 16 vCPUs (AMD EPYC)."]}}